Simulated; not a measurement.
{"formula": "ScIn2AlO6", "space_group": "R3", "property": "second-order optical susceptibility", "method": {"name": "r²SCAN perturbation theory to third order, for the electrons at low frequency with the ions held", "program": "The DFT code for the response for the crystal's structure, with our own scripts for the figures over directions", "known_error": "In our tests on 17 crystals with gaps over 1.5 eV in r²SCAN, a main entry was typically 15% from the one measured with infrared light and at worst 3 times it, in NaNO₂, and small entries were far rougher."}, "notes": ["The response has local fields but no excitons, and keeps r²SCAN's own gap, which is about 3.3 eV on its k-mesh, though a mesh can miss the band edges.", "d is half of χ⁽²⁾, in Voigt's notation with x along a and z along c. Symmetry, and Kleinman's at low frequency, gives the entries that aren't listed, and all change sign in the inverted crystal.", "A powder's d is Kurtz and Perry's root mean square over orientations, which ignores phase matching. The largest d is a size, without its sign.", "Miller's ratio is the powder's d over the cube of the mean linear susceptibility.", "The remaining notes are on the crystal's structure and ground state.", "The gap in r²SCAN is typically 20 to 30% too narrow, by our tests."], "structure": {"cell": {"a": 5.272, "c": 13.995}, "sites": [["Sc", "3a", 0, 0, 0], ["In", "3a", 0, 0, 0.2148], ["In", "3a", 0, 0, 0.7201], ["Al", "3a", 0, 0, 0.5057], ["O", "9b", 0.0264, 0.7275, 0.5977], ["O", "9b", 0.0462, 0.3337, 0.1044]], "relaxed_in": "r²SCAN", "starting_structure": "a calculated one from the Alexandria database"}, "values": {"powder_d_pm_per_V": 1.48, "largest_d_with_pump_and_harmonic_polarised_alike_pm_per_V": 2.19, "light_polarised_for_that_d": "at θ = 77° from z and φ = 8° from x", "d_pm_per_V": {"d11": -1.83, "d22": 0.81, "d31": -0.52, "d33": -0.09}, "refractive_indices_for_light_polarised": {"across c": 2.057, "along c": 1.992}, "miller_ratio_pm_per_V": 0.048}, "ground_state": {"method": "r²SCAN", "program": "dft", "energy_above_hull_meV_per_atom": 64, "magnetic_order": "none"}, "notes_on_the_results": {"notes": ["The structure was relaxed with older ones."]}, "run_times": {"this_property": ["r²SCAN DFPT Raman tensors and χ⁽²⁾ with their ground state (10 atoms, 3×3×3 k-mesh, further k-points of its own for the field's response): 93 s on 16 vCPUs (Intel Xeon)."]}}